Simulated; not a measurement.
{"subject": "A step of wet etching: the Si–N bond of Si(NH₂)₃–NHSiH₃, attacked in water by HO₂⁻, keeping its O–O bond, with 3 further water molecules", "context": "The cluster is a free molecule that stands for one site of silicon nitride, with no lattice to hold it. The etchant is met in the SC-1 clean. Clusters and etchants are crossed systematically, so this needn't be a workable etch, and one step's rate isn't a film's etch rate.", "cluster_smiles": "N[Si:1](N)(N)[NH:2][SiH3]", "etchant_smiles": "[O-:3]O", "numbered_atoms": "1 is the centre, 2 leaves it, and 3 or an atom like it attacks. Protons on N, O, S and halogens are free to move, so the names are of the starting forms.", "total_charge": -1, "method": {"search": "A learned potential (OrbMol-v2), with a correction for the solvent that we fitted to DFT, searched at random for the complexes, intermediates and saddles, with protons passing directly or by way of the other molecules. It kept only paths on which the named etchant breaks the named bond, though a water may bind the centre too, and which leave the cluster's other bonds whole. So an attack by another of the molecules, on another bond or on a capping group may be faster. Most of that search ran on a quicker network that we taught to copy the potential, which then refined the lowest. All structures are closed shells, so no path by way of radicals, or of the solid's own electrons and holes, was searched.", "structures_and_vibrations": "B3LYP-D4 in PySCF, in a C-PCM continuum of water with SMD's radii (but at least 2 Å for metals), then converged the lowest candidates, followed each saddle downhill to both its ends by relaxations in short steps, and gave the vibrations, by differences of its forces. Its basis is def2-SVP on H to F, and def2-TZVP on heavier atoms without the main groups' f functions, with diffuse functions on N, chalcogens and halogens. Every structure, vibration and energy here is from DFT or beyond. ", "energies": "Final energies are single points by PySCF, in the def2-TZVPD basis with density fitting, in SMD's continuum of water at 25 °C, with SMD18's radii for Br and I and at least 2 Å for each metal. Elements past Kr have def2's scalar-relativistic core potentials, and there is no other relativity, no spin–orbit coupling and no counterpoise correction. The second continuum is C-PCM, with 1.2 times the van der Waals radii (1.32 Å for H, and at least 2.4 Å for metals) and no surface tensions. The values in a vacuum are on the same structures. There most ions with two or more negative charges don't bind their last electrons, which only the basis holds in. CCSD(T) is a composite estimate of its basis limit in a vacuum, with ωB97M-V's solvation energy added: Hartree–Fock in quadruple zeta, MP2's correlation extrapolated from triple and quadruple zeta (both by PySCF), and Psi4's DLPNO-CCSD(T) less its local MP2 in triple zeta, with its normal cut-offs, but for a tight one on pairs and looser ones on triples. The bases are jun-cc-pV(n+d)Z for H, B to F and Al to Cl, cc-pwCVnZ for the d block, and aug-cc-pwCVnZ less its highest diffuse shell for the heavier p block, with core potentials from Cu on. The d block's outer cores and the heavier p block's d shells are correlated, and other cores are frozen. On 14 small reactions of ours, the local approximation was 0.014 eV (0.6% of their mean size) from canonical CCSD(T) on average, and at most 0.04 eV (3%), and bound every complex a little too weakly.", "charges_and_bond_orders": "Charges, Wiberg's bond orders (both in intrinsic atomic orbitals) and frontier levels are ωB97M-V's in SMD. Atoms are numbered by their lines in that point's own structure, and angles are in degrees.", "free_energies": "A free energy adds to each method's energy the zero-point and thermal terms of a rigid rotor and harmonic oscillator, with Grimme's free-rotor entropy for soft modes, at 1 mol/L. Each state is the lowest arrangement that was found for it, with no symmetry number or entropy of conformers, so values are for one bond. Changes of conformer and of hydrogen bonds, the moves of protons away from an intermediate's centre or within the reactants' and products' complexes, and a metal's uptake of water are all taken to be fast.", "barriers_and_rates": "The barrier is the largest rise in free energy along the path, from the separate reactants, their complex, or any intermediate that is reached before that rise's top. B3LYP-D4, with estimated thermal terms, judges which minima off the path are so reached. But where such a minimum seemed deep enough to raise the barrier, and its way in lay within about 30 kJ/mol of that top, ωB97M-V at 25 °C settles it for all methods. Every method's barrier is along the path that is lowest by ωB97M-V, which needn't be its own lowest. Rates are Eyring's, with no tunnelling or recrossing. The continuum is that of pure water at 25 °C at every temperature, which is a rough stand-in for a hot or concentrated bath, and its own entropy is counted in the energy. Bringing molecules together costs a gas's entropy here, so a barrier from the separate reactants probably grows too fast with temperature, by roughly 15 kJ/mol in 100 K, and these rates give no reliable activation energy."}, "known_errors": "These calculations missed their check against measurements, in every method. On 31 measured rates of molecules in water, ωB97M-V's barriers are 13 kJ/mol (17%) off on average, which is over a hundredfold in rate. It orders 49 of 53 clearly different pairs of molecules' rates rightly, but its differences are about as far off as the measured ones are large. Against 19 etch rates of Si, Ge and their compounds, each taken as one site's barrier, it's 27 kJ/mol (30%) off, and orders only 16 of 21 clear pairs rightly, so it doesn't predict selectivities. Its 22 activation energies are 30 kJ/mol (51%) too low on average. No molecule tested an oxidation, fluoride's attack on Si, or any bond of Si or Ge but Si–O, and nothing tested HfO₂, ZrO₂, a low-k film or any III–V compound but AlN. For Si–N bonds, ωB97M-V's barriers are 38 kJ/mol (40%) too low on average against six etch rates of silicon nitride, and they wrongly make it faster than silica in dilute HF. In our own tests, three new searches in place of the one, with an earlier and less thorough way of following them up, moved 102 barriers by 4 kJ/mol (6%) on average, 13 of them by over 10, and by at most 26. Converging and vibrating the structures again in a triple-zeta basis on every atom moved 21 smaller cases' barriers by 1.2 kJ/mol (1.4%) on average, and by at most 4. The forces leave out the grid's response. Adding it, on a finer grid, moved 34 structures' free energies by 0.3 kJ/mol on average (0.4% of a typical barrier), and by at most 3.", "separate_reactants": {"about": "The zero of every level is the cluster alone at 1 mol/L, and the etchant together with its waters at 1 mol/L, each in the continuum. The etchant's waters are arranged as in a further search, for forms with fewer hydrogen bonds, whose softer vibrations lower the free energy. ", "cluster": {"centre": "Si2", "centre's_charge": 1.74, "centre's_neighbours": [{"atoms": "Si2–N5", "group": "NH(Si), which leaves", "length_ang": 1.733, "bond_order": 0.74, "charge": -1.2, "hydrogen_bonds_accepted": 0}, {"atoms": "Si2–N1", "group": "NH₂", "length_ang": 1.723, "bond_order": 0.79, "charge": -1.05, "hydrogen_bonds_accepted": 0, "angle_from_the_leaving_atom": 103}, {"atoms": "Si2–N3", "group": "NH₂", "length_ang": 1.719, "bond_order": 0.81, "charge": -1.06, "hydrogen_bonds_accepted": 0, "angle_from_the_leaving_atom": 121}, {"atoms": "Si2–N4", "group": "NH₂", "length_ang": 1.72, "bond_order": 0.81, "charge": -1.05, "hydrogen_bonds_accepted": 0, "angle_from_the_leaving_atom": 104}], "highest_filled_eV": -9.282, "lowest_empty_eV": 0.824}, "etchant_with_its_waters": {"molecules": "HO₂⁻ + 3 H₂O", "highest_filled_eV": -8.871, "imaginary_modes_counted_as_real_per_cm": ["54i"]}}, "mechanism": "associative: the centre takes a new group, and the bond breaks afterwards", "lowest_path_found": [{"point": "the reactants' complex", "molecules": "Si₂H₁₀N₄ + HO₂⁻ + 3 H₂O", "free_energy_at_25_C_kJ_per_mol": {"ωB97M-V": 25.1, "PBE0-D3(BJ)": 19.0, "r²SCAN-D4": 16.6, "LC-ωPBE-D3(BJ)": 26.1, "ωB97M-V in C-PCM": 30.1}, "energy_without_thermal_terms_by_ωB97M-V_kJ_per_mol": -43.3, "centre": "Si2", "centre's_charge": 1.75, "centre's_neighbours": [{"atoms": "Si2–N5", "group": "NH(Si), which leaves", "length_ang": 1.715, "bond_order": 0.78, "charge": -1.2, "hydrogen_bonds_accepted": 0}, {"atoms": "Si2–N1", "group": "NH₂", "length_ang": 1.734, "bond_order": 0.77, "charge": -1.03, "hydrogen_bonds_accepted": 1, "angle_from_the_leaving_atom": 114}, {"atoms": "Si2–N3", "group": "NH₂", "length_ang": 1.743, "bond_order": 0.75, "charge": -1.01, "hydrogen_bonds_accepted": 1, "angle_from_the_leaving_atom": 106}, {"atoms": "Si2–N4", "group": "NH₂", "length_ang": 1.719, "bond_order": 0.81, "charge": -1.04, "hydrogen_bonds_accepted": 0, "angle_from_the_leaving_atom": 105}]}, {"point": "saddle 1", "what": "Between the two ends of its descents, Si2–O7 forms.", "unstable_mode_per_cm": "127i", "that_mode_mostly_changes": ["Si2–O7"], "free_energy_at_25_C_kJ_per_mol": {"ωB97M-V": 53.8, "PBE0-D3(BJ)": 55.1, "r²SCAN-D4": 48.9, "LC-ωPBE-D3(BJ)": 59.0, "ωB97M-V in C-PCM": 56.9}, "energy_without_thermal_terms_by_ωB97M-V_kJ_per_mol": -21.8, "centre": "Si2", "centre's_charge": 1.71, "centre's_neighbours": [{"atoms": "Si2–N5", "group": "NH(Si), which leaves", "length_ang": 1.73, "bond_order": 0.76, "charge": -1.18, "hydrogen_bonds_accepted": 0}, {"atoms": "Si2–N1", "group": "NH₂", "length_ang": 1.754, "bond_order": 0.73, "charge": -0.99, "hydrogen_bonds_accepted": 1, "angle_from_the_leaving_atom": 118}, {"atoms": "Si2–N3", "group": "NH₂", "length_ang": 1.755, "bond_order": 0.74, "charge": -1.05, "hydrogen_bonds_accepted": 0, "angle_from_the_leaving_atom": 99}, {"atoms": "Si2–N4", "group": "NH₂", "length_ang": 1.754, "bond_order": 0.74, "charge": -1.02, "hydrogen_bonds_accepted": 1, "angle_from_the_leaving_atom": 115}, {"atoms": "Si2–O7", "group": "O(O)", "length_ang": 2.427, "bond_order": 0.17, "charge": -0.55, "hydrogen_bonds_accepted": 2, "angle_from_the_leaving_atom": 78}], "other_imaginary_modes_counted_as_real_per_cm": ["49i"]}, {"point": "intermediate 1", "what": "an adduct", "molecules": "Si₂H₁₁N₄O₂⁻ + 3 H₂O", "free_energy_at_25_C_kJ_per_mol": {"ωB97M-V": 41.2, "PBE0-D3(BJ)": 40.6, "r²SCAN-D4": 33.6, "LC-ωPBE-D3(BJ)": 44.1, "ωB97M-V in C-PCM": 45.9}, "energy_without_thermal_terms_by_ωB97M-V_kJ_per_mol": -41.8, "centre": "Si2", "centre's_charge": 1.68, "centre's_neighbours": [{"atoms": "Si2–N5", "group": "NH(Si), which leaves", "length_ang": 1.757, "bond_order": 0.73, "charge": -1.17, "hydrogen_bonds_accepted": 0}, {"atoms": "Si2–N1", "group": "NH₂", "length_ang": 1.772, "bond_order": 0.71, "charge": -0.99, "hydrogen_bonds_accepted": 1, "angle_from_the_leaving_atom": 121}, {"atoms": "Si2–N3", "group": "NH₂", "length_ang": 1.831, "bond_order": 0.61, "charge": -1.0, "hydrogen_bonds_accepted": 1, "angle_from_the_leaving_atom": 98}, {"atoms": "Si2–N4", "group": "NH₂", "length_ang": 1.77, "bond_order": 0.72, "charge": -1.02, "hydrogen_bonds_accepted": 1, "angle_from_the_leaving_atom": 120}, {"atoms": "Si2–O7", "group": "O(O)", "length_ang": 1.938, "bond_order": 0.4, "charge": -0.56, "hydrogen_bonds_accepted": 1, "angle_from_the_leaving_atom": 84}]}, {"point": "saddle 2", "what": "Between the two ends of its descents, H24 moves from O8 to N5.", "unstable_mode_per_cm": "870i", "that_mode_mostly_changes": ["O8–H24", "N5–H24"], "free_energy_at_25_C_kJ_per_mol": {"ωB97M-V": 76.1, "PBE0-D3(BJ)": 64.4, "r²SCAN-D4": 55.1, "LC-ωPBE-D3(BJ)": 75.8, "ωB97M-V in C-PCM": 78.1}, "energy_without_thermal_terms_by_ωB97M-V_kJ_per_mol": -5.0, "centre": "Si2", "centre's_charge": 1.68, "centre's_neighbours": [{"atoms": "Si2–N5", "group": "NH₂(Si), which leaves", "length_ang": 2.004, "bond_order": 0.44, "charge": -1.06, "hydrogen_bonds_accepted": 0}, {"atoms": "Si2–N1", "group": "NH₂", "length_ang": 1.769, "bond_order": 0.71, "charge": -1.0, "hydrogen_bonds_accepted": 1, "angle_from_the_leaving_atom": 88}, {"atoms": "Si2–N3", "group": "NH₂", "length_ang": 1.833, "bond_order": 0.62, "charge": -0.99, "hydrogen_bonds_accepted": 1, "angle_from_the_leaving_atom": 170}, {"atoms": "Si2–N4", "group": "NH₂", "length_ang": 1.743, "bond_order": 0.78, "charge": -1.04, "hydrogen_bonds_accepted": 0, "angle_from_the_leaving_atom": 91}, {"atoms": "Si2–O7", "group": "O(O)", "length_ang": 1.747, "bond_order": 0.63, "charge": -0.6, "hydrogen_bonds_accepted": 0, "angle_from_the_leaving_atom": 86}], "other_changing_bonds": [{"atoms": "N5–H24", "length_ang": 1.25, "bond_order": 0.45}, {"atoms": "O8–H24", "length_ang": 1.231, "bond_order": 0.4}]}, {"point": "intermediate 2", "what": "an adduct", "molecules": "Si₂H₁₁N₄O₂⁻ + 3 H₂O", "free_energy_at_25_C_kJ_per_mol": {"ωB97M-V": 72.3, "PBE0-D3(BJ)": 68.5, "r²SCAN-D4": 59.8, "LC-ωPBE-D3(BJ)": 76.0, "ωB97M-V in C-PCM": 81.2}, "energy_without_thermal_terms_by_ωB97M-V_kJ_per_mol": -15.3, "centre": "Si2", "centre's_charge": 1.7, "centre's_neighbours": [{"atoms": "Si2–N5", "group": "NH₂(Si), which leaves", "length_ang": 2.186, "bond_order": 0.31, "charge": -0.98, "hydrogen_bonds_accepted": 0}, {"atoms": "Si2–N1", "group": "NH₂", "length_ang": 1.761, "bond_order": 0.73, "charge": -1.0, "hydrogen_bonds_accepted": 1, "angle_from_the_leaving_atom": 83}, {"atoms": "Si2–N3", "group": "NH₂", "length_ang": 1.802, "bond_order": 0.66, "charge": -1.0, "hydrogen_bonds_accepted": 1, "angle_from_the_leaving_atom": 171}, {"atoms": "Si2–N4", "group": "NH₂", "length_ang": 1.734, "bond_order": 0.8, "charge": -1.04, "hydrogen_bonds_accepted": 0, "angle_from_the_leaving_atom": 87}, {"atoms": "Si2–O7", "group": "O(O)", "length_ang": 1.708, "bond_order": 0.68, "charge": -0.62, "hydrogen_bonds_accepted": 0, "angle_from_the_leaving_atom": 85}]}, {"point": "saddle 3", "what": "Between the two ends of its descents, Si2–N5 breaks and H22 moves from O8 to O10.", "unstable_mode_per_cm": "516i", "that_mode_mostly_changes": ["O10–H22", "O8–H22"], "free_energy_at_25_C_kJ_per_mol": {"ωB97M-V": 58.4, "PBE0-D3(BJ)": 57.8, "r²SCAN-D4": 48.2, "LC-ωPBE-D3(BJ)": 60.3, "ωB97M-V in C-PCM": 73.8}, "energy_without_thermal_terms_by_ωB97M-V_kJ_per_mol": -10.4, "note": "By ωB97M-V, with the thermal terms, it lies under a neighbouring minimum, and so is no barrier from that side.", "centre": "Si2", "centre's_charge": 1.73, "centre's_neighbours": [{"atoms": "Si2–N5", "group": "NH₂(Si), which leaves", "length_ang": 2.323, "bond_order": 0.24, "charge": -0.96, "hydrogen_bonds_accepted": 0}, {"atoms": "Si2–N1", "group": "NH₂", "length_ang": 1.756, "bond_order": 0.73, "charge": -1.0, "hydrogen_bonds_accepted": 1, "angle_from_the_leaving_atom": 83}, {"atoms": "Si2–N3", "group": "NH₂", "length_ang": 1.731, "bond_order": 0.79, "charge": -1.03, "hydrogen_bonds_accepted": 0, "angle_from_the_leaving_atom": 82}, {"atoms": "Si2–N4", "group": "NH₂", "length_ang": 1.741, "bond_order": 0.76, "charge": -1.01, "hydrogen_bonds_accepted": 1, "angle_from_the_leaving_atom": 85}, {"atoms": "Si2–O7", "group": "O(O)", "length_ang": 1.73, "bond_order": 0.61, "charge": -0.62, "hydrogen_bonds_accepted": 0, "angle_from_the_leaving_atom": 175}], "other_changing_bonds": [{"atoms": "O8–H22", "length_ang": 1.162, "bond_order": 0.47}, {"atoms": "O10–H22", "length_ang": 1.269, "bond_order": 0.39}], "other_imaginary_modes_counted_as_real_per_cm": ["32i"]}, {"point": "the products' complex", "molecules": "SiH₆N₃O₂⁻ + SiH₅N + 3 H₂O", "free_energy_at_25_C_kJ_per_mol": {"ωB97M-V": 7.7, "PBE0-D3(BJ)": 7.4, "r²SCAN-D4": -1.6, "LC-ωPBE-D3(BJ)": 15.7, "ωB97M-V in C-PCM": 12.8}, "energy_without_thermal_terms_by_ωB97M-V_kJ_per_mol": -59.7, "centre": "Si2", "centre's_charge": 1.79, "centre's_neighbours": [{"atoms": "Si2–N5", "group": "NH₂(Si), which leaves", "length_ang": 3.914, "bond_order": 0, "charge": -1.02, "hydrogen_bonds_accepted": 1}, {"atoms": "Si2–N1", "group": "NH₂", "length_ang": 1.716, "bond_order": 0.81, "charge": -1.06, "hydrogen_bonds_accepted": 0}, {"atoms": "Si2–N3", "group": "NH₂", "length_ang": 1.701, "bond_order": 0.84, "charge": -1.05, "hydrogen_bonds_accepted": 0}, {"atoms": "Si2–N4", "group": "NH₂", "length_ang": 1.737, "bond_order": 0.74, "charge": -1.03, "hydrogen_bonds_accepted": 1}, {"atoms": "Si2–O7", "group": "O(O)", "length_ang": 1.671, "bond_order": 0.66, "charge": -0.62, "hydrogen_bonds_accepted": 1}]}], "barrier": {"at_25_C_kJ_per_mol": {"ωB97M-V": 76.1, "PBE0-D3(BJ)": 68.5, "r²SCAN-D4": 59.8, "LC-ωPBE-D3(BJ)": 76.0, "ωB97M-V in C-PCM": 81.2}, "range_over_the_methods_kJ_per_mol": 21.4, "that_range_as_percent_of_ωB97M-V's_barrier": 28, "by_ωB97M-V_it_runs": "from the separate reactants to saddle 2", "its_parts_by_ωB97M-V_kJ_per_mol": {"energy_in_a_vacuum": -20.7, "the_continuum": 15.7, "zero_point_energy": 13.7, "thermal_enthalpy": -10.3, "minus_T_times_entropy": 77.7}, "the_same_rise_by_the_structures'_B3LYP-D4_kJ_per_mol": 84.9}, "rates": [{"celsius": 25, "barrier_by_ωB97M-V_kJ_per_mol": 76.1, "log10_of_the_rate_per_second_with_1_mol_per_L_of_etchant": {"ωB97M-V": -0.5, "PBE0-D3(BJ)": 0.8, "r²SCAN-D4": 2.3, "LC-ωPBE-D3(BJ)": -0.5, "ωB97M-V in C-PCM": -1.4}, "log10_of_the_dilute_rate_constant_from_the_separate_reactants_by_ωB97M-V_L_per_mol_s": -0.5}, {"celsius": 80, "barrier_by_ωB97M-V_kJ_per_mol": 89.7, "log10_of_the_rate_per_second_with_1_mol_per_L_of_etchant": {"ωB97M-V": -0.4, "PBE0-D3(BJ)": 0.8, "r²SCAN-D4": 2.1, "LC-ωPBE-D3(BJ)": -0.4, "ωB97M-V in C-PCM": -1.1}}], "other_minima": [{"point": "intermediate 3", "what": "an adduct", "molecules": "Si₂H₁₁N₄O₂⁻ + 3 H₂O", "free_energy_at_25_C_kJ_per_mol": {"ωB97M-V": 24.7, "PBE0-D3(BJ)": 26.0, "r²SCAN-D4": 15.4, "LC-ωPBE-D3(BJ)": 27.8, "ωB97M-V in C-PCM": 33.3}, "energy_without_thermal_terms_by_ωB97M-V_kJ_per_mol": -56.2, "centre": "Si2", "centre's_charge": 1.71, "centre's_neighbours": [{"atoms": "Si2–N5", "group": "NH(Si), which leaves", "length_ang": 1.753, "bond_order": 0.71, "charge": -1.18, "hydrogen_bonds_accepted": 0}, {"atoms": "Si2–N1", "group": "NH₂", "length_ang": 1.759, "bond_order": 0.72, "charge": -1.01, "hydrogen_bonds_accepted": 1, "angle_from_the_leaving_atom": 118}, {"atoms": "Si2–N3", "group": "NH₃", "length_ang": 2.091, "bond_order": 0.36, "charge": -0.77, "hydrogen_bonds_accepted": 0, "angle_from_the_leaving_atom": 87}, {"atoms": "Si2–N4", "group": "NH₂", "length_ang": 1.735, "bond_order": 0.79, "charge": -1.04, "hydrogen_bonds_accepted": 0, "angle_from_the_leaving_atom": 122}, {"atoms": "Si2–O7", "group": "O(O)", "length_ang": 1.75, "bond_order": 0.57, "charge": -0.62, "hydrogen_bonds_accepted": 0, "angle_from_the_leaving_atom": 88}]}], "net_reaction": {"about": "That bond's reaction with the neutral reagent, between separate molecules in the continuum with no explicit water, each at 1 mol/L but for water, which is pure. Against eight measured equilibria, ωB97M-V's net reactions are 28 kJ/mol (109%) too favourable for the four in which HF replaces a borate's OH, and 6 (47%) off on average for the rest.", "smiles": "N[Si](N)(N)N[SiH3] + OO >> N[SiH3] + N[Si](N)(N)OO", "free_energy_at_25_C_kJ_per_mol": {"ωB97M-V": -26.0, "PBE0-D3(BJ)": -21.9, "r²SCAN-D4": -31.1, "LC-ωPBE-D3(BJ)": -20.0, "CCSD(T)": -24.3, "ωB97M-V in C-PCM": -28.7}, "energy_without_thermal_terms_by_ωB97M-V_kJ_per_mol": -17.1}, "other_saddles_or_held_points": {"about": "These are the structures' own B3LYP-D4 energies, with no thermal terms, above the reactants' complex. None is on the paths above.", "list": [{"between": ["intermediate 3", "intermediate 1"], "is_a_saddle": true, "energy_kJ_per_mol": 40.1, "changing_bonds_ang": ["N–H 1.24", "O–H 1.28"]}, {"between": ["intermediate 3", "an adduct"], "is_a_saddle": true, "energy_kJ_per_mol": 54.3, "changing_bonds_ang": ["N–H 1.17", "O–H 1.40"]}, {"between": ["the products' complex", "an adduct"], "is_a_saddle": true, "energy_kJ_per_mol": 56.0, "changing_bonds_ang": ["Si–N 2.10", "N–H 1.24", "O–H 1.28"]}, {"between": ["intermediate 2", "an adduct"], "is_a_saddle": true, "energy_kJ_per_mol": 64.9, "changing_bonds_ang": ["N–H 1.26", "O–H 1.26"]}]}, "starts_in_the_search": 9244, "series": ["Si–NHSiH₃, with NH₂ or OH on the centre, in which what changes is the number of OH groups on the centre", "Si–NHSiH₃, with NH₂ or F on the centre, in which what changes is the number of F groups on the centre", "Si–NHSiH₃, with NH₂ or H on the centre, in which what changes is the number of H groups on the centre", "Si–NHSiH₃, with NH₂ or CH₃ on the centre, in which what changes is the number of CH₃ groups on the centre", "Si–NHSiH₃, with NH₂ or SiH₃ on the centre, in which what changes is the number of SiH₃ groups on the centre", "Si–NHSiH₃, with NH₂ or OSiH₃ on the centre, in which what changes is the number of OSiH₃ groups on the centre", "Si(NH₂)–NHSiH₃, with NH₂ or NHSiH₃ on the centre, in which what changes is the number of NHSiH₃ groups on the centre", "Si(NH₂)₃ bound to N, in which what changes is the group that leaves", "Si(NH₂)₃ bound to SiH₃ through a bridge, in which what changes is the bridge", "Si(NH₂)₃–NHSiH₃ with each etchant"], "structures_ang": {"the separate cluster": ["N -0.501 1.489 0.628", "Si 0.413 0.029 0.599", "N 2.025 0.571 0.354", "N 0.536 -1.035 1.945", "N -0.399 -0.903 -0.616", "Si -1.293 -0.331 -1.976", "H -0.137 2.301 1.121", "H -1.515 1.454 0.710", "H 2.795 -0.093 0.399", "H 2.219 1.297 -0.332", "H -0.263 -1.604 2.216", "H 1.068 -0.753 2.766", "H -0.229 -1.908 -0.598", "H -1.598 -1.494 -2.849", "H -0.539 0.672 -2.774", "H -2.581 0.309 -1.592"], "the reactants' complex": ["N -1.118 -1.823 1.515", "Si 0.219 -0.723 1.601", "N 1.439 -1.518 0.643", "N 0.520 -0.327 3.246", "N -0.054 0.787 0.834", "Si -0.586 2.283 1.498", "O -0.050 0.034 -2.067", "O 0.904 -1.080 -2.100", "O -0.843 0.208 -4.565", "O -2.215 -1.235 -1.119", "O 1.514 2.147 -2.127", "H -0.063 0.718 -0.194", "H -0.907 -2.820 1.456", "H 1.564 -2.519 0.801", "H 2.362 -1.080 0.663", "H 0.486 -1.059 3.953", "H 1.230 0.363 3.488", "H -0.521 0.144 -3.610", "H 0.410 2.875 2.430", "H -1.861 2.169 2.260", "H -0.800 3.234 0.378", "H 1.070 -1.260 -1.134", "H -0.177 0.747 -5.015", "H -1.878 -1.687 2.181", "H -1.437 -0.740 -1.505", "H -1.911 -1.465 -0.210", "H 0.913 1.336 -2.090", "H 1.788 2.289 -1.210"], "saddle 1": ["N 0.411 -1.770 0.344", "Si 0.928 -0.097 0.432", "N 1.490 -0.102 2.094", "N 2.292 0.307 -0.594", "N -0.288 1.129 0.547", "Si -1.059 1.653 1.993", "O -0.032 -0.139 -1.798", "O 0.897 -0.944 -2.589", "O -2.222 -2.035 1.098", "O -2.469 -1.169 -1.641", "O 0.225 2.246 -2.817", "H -0.701 1.467 -0.320", "H 0.367 -2.162 -0.595", "H 2.006 0.708 2.431", "H 1.921 -0.946 2.469", "H 3.195 0.324 -0.121", "H 2.206 1.149 -1.162", "H -2.413 -1.347 1.754", "H -1.685 0.549 2.773", "H -2.148 2.587 1.593", "H -0.163 2.387 2.925", "H 1.731 -0.737 -2.096", "H -1.244 -1.922 0.887", "H 0.943 -2.409 0.937", "H -2.523 -1.457 -0.708", "H -1.532 -0.819 -1.729", "H -0.243 2.238 -3.664", "H 0.108 1.309 -2.443"], "intermediate 1": ["N 0.422 -1.378 -1.143", "Si 0.230 -0.045 0.008", "N -0.657 -1.116 1.200", "N -1.155 1.031 -0.229", "N 1.558 0.429 1.055", "Si 1.852 -0.041 2.679", "O 1.120 1.088 -1.286", "O 0.288 1.282 -2.467", "O -2.934 -2.083 -0.066", "O 1.363 3.625 -0.463", "O -1.850 -1.588 -2.687", "H 0.405 -2.316 -0.744", "H 1.212 -1.305 -1.781", "H -0.166 -1.953 1.517", "H -1.017 -0.647 2.032", "H -0.987 2.030 -0.113", "H -2.029 0.785 0.231", "H 1.279 2.670 -0.745", "H 0.777 0.365 3.627", "H 2.032 -1.508 2.863", "H 3.110 0.621 3.121", "H -0.607 1.263 -2.041", "H -2.709 -1.949 -1.010", "H -2.118 -1.742 0.414", "H 1.415 3.586 0.503", "H 2.264 1.051 0.662", "H -0.997 -1.459 -2.164", "H -2.100 -0.697 -2.971"], "saddle 2": ["N -0.543 -0.119 1.573", "Si 0.427 -0.810 0.265", "N 1.966 -0.722 1.256", "N 0.481 -2.519 -0.075", "N -1.165 -0.588 -0.932", "Si -2.053 -1.810 -1.798", "O 1.262 0.263 -0.834", "O 0.574 0.646 -2.064", "O 0.005 3.138 -1.396", "O -0.328 2.683 1.341", "O 2.340 1.872 2.104", "H -0.151 -0.201 2.510", "H -1.532 -0.363 1.610", "H 2.802 -1.000 0.740", "H 1.931 -1.327 2.080", "H -0.348 -3.082 -0.245", "H 1.176 -3.078 0.414", "H -1.806 0.087 -0.507", "H -3.293 -1.220 -2.366", "H -1.215 -2.334 -2.904", "H -2.449 -2.955 -0.935", "H 0.207 2.203 -1.709", "H -0.816 3.382 -1.848", "H -0.466 0.085 -1.721", "H -0.469 1.696 1.391", "H -0.244 2.872 0.378", "H 2.225 0.914 1.800", "H 1.483 2.286 1.873"], "intermediate 2": ["N -0.551 -0.229 1.514", "Si 0.584 -0.771 0.283", "N 1.983 -0.767 1.418", "N 0.611 -2.414 -0.271", "N -1.122 -0.453 -1.047", "Si -2.286 -1.681 -1.518", "O 1.380 0.392 -0.682", "O 0.967 0.651 -2.068", "O -0.083 2.937 -1.510", "O -0.416 2.597 1.245", "O 2.195 1.880 2.302", "H -0.248 -0.354 2.479", "H -1.531 -0.496 1.442", "H 2.873 -1.030 0.992", "H 1.862 -1.357 2.242", "H 0.242 -2.711 -1.169", "H 1.432 -2.966 -0.034", "H -1.594 0.367 -0.655", "H -3.396 -1.090 -2.309", "H -1.588 -2.692 -2.345", "H -2.852 -2.312 -0.303", "H 0.322 2.036 -1.796", "H -0.937 2.986 -1.963", "H -0.508 -0.065 -1.815", "H -0.535 1.614 1.338", "H -0.316 2.740 0.274", "H 2.152 0.924 1.999", "H 1.362 2.264 1.959"], "saddle 3": ["N -1.384 -1.427 -0.828", "Si -0.348 -0.315 0.052", "N 1.207 -0.873 0.569", "N -0.605 1.397 -0.133", "N 0.732 -0.165 -1.999", "Si 2.302 0.657 -2.018", "O -1.025 -0.503 1.633", "O -2.333 0.133 1.788", "O 0.498 2.668 2.191", "O -1.822 1.915 3.361", "O 0.057 -3.782 -1.268", "H 0.818 -1.137 -2.317", "H -1.644 -1.179 -1.782", "H 1.276 -1.168 1.541", "H 1.746 -1.507 -0.015", "H -1.491 1.687 0.283", "H -0.525 1.828 -1.050", "H 0.301 2.274 1.307", "H 2.629 1.108 -3.395", "H 2.249 1.837 -1.132", "H 3.329 -0.306 -1.569", "H -2.096 0.972 2.557", "H -0.319 2.420 2.709", "H -2.237 -1.664 -0.321", "H -1.738 1.522 4.241", "H -0.464 -2.948 -1.083", "H 0.059 0.271 -2.638", "H 0.827 -3.716 -0.684"], "the products' complex": ["N 0.370 -1.465 -3.006", "Si 0.297 -1.212 -1.311", "N 1.826 -1.587 -0.665", "N -0.834 -2.117 -0.351", "N 0.629 1.306 1.667", "Si 2.295 1.182 2.124", "O -0.072 0.402 -1.089", "O -1.460 0.628 -1.569", "O -0.983 -0.976 2.254", "O -1.444 3.227 -1.754", "O -2.884 0.607 0.675", "H -0.312 -0.982 -3.589", "H 0.525 -2.407 -3.361", "H 2.680 -1.311 -1.141", "H 1.970 -1.676 0.338", "H -0.674 -3.125 -0.320", "H -1.818 -1.959 -0.572", "H 0.389 1.119 0.684", "H 2.715 -0.240 2.056", "H 3.239 1.964 1.277", "H 2.414 1.666 3.522", "H -0.386 -0.190 2.176", "H -0.870 -1.443 1.386", "H 0.140 2.148 1.975", "H -1.455 2.214 -1.678", "H -1.608 3.542 -0.854", "H -2.349 0.078 1.299", "H -2.340 0.607 -0.172"], "intermediate 3": ["N 0.536 1.311 0.969", "Si -0.755 0.500 0.091", "N -2.079 1.526 1.343", "N -1.528 1.322 -1.227", "N -1.409 -0.980 0.767", "Si -0.837 -2.574 0.462", "O 0.310 -0.482 -0.892", "O 1.496 0.183 -1.435", "O 3.320 -1.041 -0.106", "O 2.124 -0.508 2.395", "O 0.839 0.651 -3.882", "H 1.345 1.428 0.355", "H 0.341 2.203 1.420", "H -1.882 1.342 2.331", "H -2.025 2.541 1.217", "H -2.378 1.872 -1.155", "H -1.372 0.993 -2.175", "H 2.603 -0.562 -0.672", "H -0.989 -3.051 -0.941", "H 0.573 -2.816 0.860", "H -1.677 -3.483 1.298", "H -3.057 1.265 1.185", "H 1.099 0.476 -2.906", "H 3.285 -1.968 -0.382", "H 2.613 -0.798 1.592", "H 1.474 0.143 2.011", "H 0.286 1.445 -3.852", "H -2.256 -0.938 1.329"]}, "run_times": ["search by a learned potential (OrbMol-v2) plus a model of solvation (28 atoms): 818 s on 32 vCPUs (Intel Xeon).", "convergence of saddles, with the descents to their ends, by B3LYP-D4 in C-PCM water, in PySCF, 9 runs (28 atoms): 409 to 989 s each on 8 vCPUs (AMD EPYC, Intel Xeon).", "relaxation of the lowest candidates by B3LYP-D4 in C-PCM water, in PySCF, 6 runs (28 atoms): 79 to 613 s each on 8 vCPUs (AMD EPYC, Intel Xeon).", "vibrations by B3LYP-D4 in C-PCM water, in PySCF, 9 runs (16 to 28 atoms): 174 to 1,691 s each on 16 vCPUs (AMD EPYC, Intel Xeon).", "def2-TZVPD single points in PySCF, in four functionals in SMD water, and in ωB97M-V also in C-PCM and a vacuum, 18 runs (4 to 28 atoms): 22 to 1,370 s each on 4 vCPUs (AMD EPYC, Intel Xeon).", "search by a learned potential (OrbMol-v2) plus a model of solvation, 3 runs (12 to 16 atoms): 116 to 329 s each on 16 vCPUs (AMD EPYC).", "relaxation of the lowest candidates by B3LYP-D4 in C-PCM water, in PySCF, 5 runs (4 to 16 atoms): 19 to 183 s each on 4 vCPUs (AMD EPYC, Intel Xeon).", "vibrations by B3LYP-D4 in C-PCM water, in PySCF, 4 runs (4 to 13 atoms): 13 to 307 s each on 4 vCPUs (AMD EPYC).", "search by a learned potential (OrbMol-v2) plus a model of solvation, 2 runs (4 to 7 atoms): 22 to 60 s each on 4 vCPUs (AMD EPYC)."]}